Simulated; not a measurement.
{"formula": "Sr2NpVO6", "space_group": "P2_1/c", "property": "magnetic ground state among collinear orders", "method": {"name": "r²SCAN+U (U = 1 eV on Np and 1 eV on V)", "program": "dft", "known_error": "On oxides and halides with a U in our tests, it told rightly whether a magnet has a net moment or is an antiferromagnet in 158 of 184, missed measured ordered moments by 0.3 μB on average, and gave an order to 10 of 11 that really have none."}, "notes": ["The moments are spins alone, and a site's is that within a sphere whose radius is about 0.4 of its atom's shortest bond.", "A label such as O1 counts that element's sites, in the structure's order.", "The values with spin–orbit coupling rest on a further run, with no atom moved and the spins started along c. All the others leave it out. A small change in an actinide's spin doesn't show that the coupling matters little.", "The moments on neptunium are the spins alone, without the orbital moment, which opposes the spin and is usually as large or larger. The real moments on neptunium, and their order, may be quite different, or they may vanish.", "In our tests on oxides, the gap in r²SCAN with a U missed measured ones by 0.5 eV on average, and was about as often too wide as too narrow."], "caution": "Some of these results are doubtful; see the notes after them.", "structure": {"cell": {"a": 5.793, "b": 5.788, "c": 9.967, "beta": 125.39}, "sites": [["Sr", "4e", 0.2584, 0.0282, 0.7521], ["Np", "2a", 0, 0, 0], ["V", "2d", 0.5, 0, 0.5], ["O", "4e", 0.1881, 0.0174, 0.2593], ["O", "4e", 0.2546, 0.7173, 0.0371], ["O", "4e", 0.3345, 0.2289, 0.0382]], "relaxed_in": "r²SCAN+U (U = 1 eV on Np and 1 eV on V)", "starting_structure": "a calculated one from the Alexandria database"}, "values": {"magnetic_order": "ferromagnetic", "kind_of_order_is_decided_in_this_method": true, "net_moment_μB_per_formula_unit": 4.0, "magnetisation_T": 0.34, "site_moments_μB": {"Np": 1.89, "V": 1.46, "O1": -0.05, "O2": -0.06}, "with_spin_orbit": {"sizes_of_spin_moments_μB": {"Np": 1.75, "V": 1.47}, "net_spin_moment_μB_per_formula_unit": 3.88}, "without_it_on_the_same_k_points": {"sizes_of_spin_moments_μB": {"Np": 1.89, "V": 1.46}, "net_spin_moment_μB_per_formula_unit": 4.0}, "list_of_orders": [{"order": "parallel spins", "energy_meV_per_magnetic_atom": 0}, {"order": "spins opposed in half of the Np–V pairs at 4.06 Å, none at 4.09 Å and none of the Np–Np pairs at 5.79 Å", "energy_meV_per_magnetic_atom": 6.3}, {"order": "spins opposed in all of the Np–V pairs at 4.06 Å, none at 4.09 Å and none of the Np–Np pairs at 5.79 Å", "energy_meV_per_magnetic_atom": 11.9}, {"order": "Np opposed to V (spins opposed in all of the Np–V pairs at 4.06 Å, all at 4.09 Å and none of the Np–Np pairs at 5.79 Å)", "energy_meV_per_magnetic_atom": 37}]}, "ground_state": {"method": "r²SCAN+U", "program": "dft", "energy_above_hull_meV_per_atom": 66}, "notes_on_the_results": {"notes": ["By their coarse meshes of k-points, the list's energies can be several meV off.", "The pairs that O bridges at over 140° are Np–O–V at 4.06 Å (156°) and 4.09 Å (157 to 158°).", "This is the lowest state found from 18 collinear starts. The list's distances and energies, per Np or V atom, are from rougher runs with fewer k-points, on the structure relaxed from parallel spins. With the two compared states relaxed and with the full k-points, the best other state of short period (spins opposed in all of the Np–V pairs at 4.06 Å, none at 4.09 Å and none of Np–Np at 5.79 Å) lies 11.3 meV per Np or V atom higher. An order that turns over less often, as with two layers up and two down, or unevenly, as with one spin in four, lies closer to parallel spins, at +6.0 meV per Np or V atom with the full k-points, but isn't counted as the best other state. The list leaves out further states, from +13.9 up.", "The electrons with a U may settle in several states, and this is the lowest that a search found in this cell."]}}